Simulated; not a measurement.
{"formula": "Al2O3", "space_group": "Pbca", "property": "refractive index and optical absorption", "method": {"name": "r²SCAN by independent particles, moved to HSE06's gap, without excitons, local fields, phonons or spin–orbit coupling", "program": "dft", "known_error": "In our tests on 54 crystals with direct gaps over 1.2 eV, it missed the refractive index measured below the gap by 3% on average, while Abbe numbers were about a quarter too high, and absorption near the edge was often only half the measured."}, "notes": ["The onsets share the error of HSE06's gap. In our tests on 19 crystals other than halides to which it gave over 6 eV, HSE06 missed the measured gap, mostly an edge of absorption, by 0.65 eV on average, and was usually too narrow.", "The remaining notes are on the crystal's structure and ground state.", "The gap in r²SCAN is typically 20 to 30% too narrow, by our tests."], "values": {"refractive_index_at_long_wavelengths": 1.72, "electronic_permittivity": 2.97, "refractive_index_at_589_nm": 1.74, "birefringence_at_long_wavelengths": 0.002, "birefringence_at_589_nm": 0.002, "abbe_number": 90, "onset_of_direct_absorption_at_1_per_μm_eV": 7.71, "onset_above_band_gap_eV": 0.04, "onset_of_direct_absorption_at_10_per_μm_eV": 8.42, "direct_absorption_at_589_nm_per_μm": 0, "efficiency_of_an_ideal_solar_cell_0.5_μm_thick_by_direct_absorption_percent": 0.0}, "measured": ["Measured on Al2O3 (R-3c): electronic permittivity 3.1 (single crystal, 300 K).", "Measured on Al2O3 (phase not stated): electronic permittivity 3.1 (from n squared).", "Measured on Al2O3 (amorphous): electronic permittivity 3.2.", "Measured on Al2O3 (corundum, R-3c): refractive index 1.76 (average value).", "Measured on Al2O3 (sapphire, R-3c): refractive index 1.769 (at 589.3 nm, 293 K).", "Measured on Al2O3 (phase not stated): refractive index 1.761 (at 589 nm).", "Measured on Al2O3 (sapphire, R-3c): size of the birefringence 0.008 (single crystal, at 1053 nm).", "Measured on Al2O3 (corundum, R-3c): size of the birefringence 0.008 (ruby and sapphire varieties).", "Measured on Al2O3 (sapphire, R-3c): size of the birefringence 0.0079 (single crystal, at 900 nm)."], "structure": {"cell": {"a": 4.782, "b": 5.042, "c": 13.955}, "sites": [["Al", "8c", 0.0003, 0.1834, 0.0731], ["Al", "8c", 0.0024, 0.2455, 0.3216], ["O", "8c", 0.1433, 0.1165, 0.2033], ["O", "8c", 0.1532, 0.6649, 0.5498], ["O", "8c", 0.1976, 0.5385, 0.8766]], "relaxed_in": "r²SCAN", "starting_structure": "a calculated one from the Materials Project"}, "ground_state": {"method": "r²SCAN", "program": "dft", "energy_above_hull_meV_per_atom": 52, "magnetic_order": "none"}, "notes_on_the_results": {"notes": ["Every transition is moved up by 0.96 eV, which makes the least direct gap 7.67 eV, as in HSE06. That is also its band gap.", "The transition across r²SCAN's least direct gap, at Γ, is allowed: its Kane energy 2|p|²/m is 7.13 eV, as a mean over polarisations (9.4 along a, 0.00 along b and 12 along c). That is summed over the 2 transitions within about 0.03 eV of the lowest.", "Some polarisation reaches 1 per μm at 7.68 eV, and at 7.85 eV all of them do, a spread of 0.17 eV. By axis, it is first reached at 7.68 eV along a, 7.85 eV along b and 7.70 eV along c.", "Up to 15 eV, the mean ε₂, smoothed by 0.1 eV, has a peak of 4.6 at 13.6 eV.", "The remaining notes are on the crystal's structure and ground state.", "The crystal lies 52 meV per atom above another structure of this formula, a measured one (COD 2300448) in space group R-3c."]}, "run_times": {"this_property": ["HSE06 single point with band energies (40 atoms, 18 k-points, bands at 6 k-points): 27 s on 16 vCPUs (Intel Xeon).", "r²SCAN single point with independent-particle optics (40 atoms, 50 k-points, 194 bands, k·p interpolation between the k-points): 3.2 min on 4 vCPUs (Intel Xeon).", "r²SCAN single point with independent-particle optics (40 atoms, 50 k-points, 1 k-point for the optics, 70 empty bands): 69 s on 4 vCPUs (Intel Xeon).", "Together these used 25 vCPU-minutes."]}}